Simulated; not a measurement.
{"formula": "Ca2BiNbO6", "space_group": "Cmc2_1", "property": "Bader charges", "method": {"name": "r²SCAN, with Bader's analysis of the density", "program": "our DFT code", "known_error": "In our tests on over 100 crystals, our DFT code's and VASP's mean charges of an element differed by 0.01 e in the median, and by about 0.3 e at most, in perchlorates, where our DFT code's match a calculation with all the electrons."}, "notes": ["Sites are numbered by element in the order of the structure's list, and are given only where an element's atoms differ by 0.05 e or more.", "A Bader charge is not an oxidation state: in a salt it's usually smaller, and in an alloy it also counts how the atoms share the space.", "Our own script averages the atoms' charges, and gives any maximum of the density on a bond between two like atoms of a non-metal or metalloid to those atoms.", "The values leave out spin–orbit coupling.", "The remaining notes are on the crystal's structure and ground state.", "With spin–orbit coupling a gap in r²SCAN is usually too narrow, so it needn't be nearer the real one than the gap without."], "structure": {"cell": {"a": 8.998, "b": 12.129, "c": 5.645}, "sites": [["Ca", "8b", 0.197, 0.1044, 0], ["Bi", "4a", 0, 0.4127, 0.0168], ["Nb", "4a", 0, 0.186, 0.4606], ["O", "4a", 0, 0.0499, 0.3107], ["O", "4a", 0, 0.1849, 0.7907], ["O", "8b", 0.1518, 0.4943, 0.7553], ["O", "8b", 0.1643, 0.2528, 0.3299]], "relaxed_in": "r²SCAN", "starting_structure": "a calculated one from the Open Quantum Materials Database"}, "values": {"mean_charges_e": {"Ca": 1.62, "Bi": 1.89, "Nb": 2.63, "O": -1.29}, "charges_of_unlike_sites_e": {"O1": -1.28, "O2": -1.3, "O3": -1.33, "O4": -1.25}, "mean_basin_volumes_Å3": {"Ca": 12.2, "Bi": 20.4, "Nb": 11.8, "O": 16.2}}, "ground_state": {"method": "r²SCAN", "program": "our DFT code", "energy_above_hull_meV_per_atom": 40, "magnetic_order": "none"}, "notes_on_the_results": {"notes": ["The remaining notes are on the crystal's structure and ground state.", "Without spin–orbit coupling, a wide gap in r²SCAN of an oxide of Bi is typically within about 10% of the measured edge of absorption."]}, "run_times": {"this_property": ["Our DFT code, r²SCAN single point with Bader charges (20 atoms, 120 k-points): 33 s on 4 vCPUs (AMD EPYC)."]}}